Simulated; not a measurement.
{"material": "amorphous Si₈₃La₁₀Al₇ oxynitride with 62% N", "nominal_atomic_percent": {"Al": 2.84, "La": 4.06, "N": 36.82, "O": 22.56, "Si": 33.71}, "how_its_cells_were_made": "The learned potential PET-MAD-S 1.6 cooled 6 melts of about 100 atoms (starting temperature 3700 to 4100 K) at 80 to 90 K/ps, with its pressure corrected to DFT's, to 45% of their starting temperature, and then to 300 K in a few ps. VASP, in r²SCAN+rVV10 without spin, then relaxed each glass's atoms and volume at 0 K. Springs kept the hot anions from pairing. So fast a quench leaves more disorder than a real glass has, and the composition may really crystallise or unmix.", "cell": "Number 6 of 6. One cell's values scatter about the glass's.", "atoms_in_the_cell": {"Al": 3, "La": 4, "N": 37, "O": 23, "Si": 34}, "structure": {"method": "A learned potential's quench, last relaxed in r²SCAN+rVV10 by our DFT code.", "cubic_cell_side_angstrom": 10.761, "positions_angstrom": {"Al": [[4.18, 7.19, 8.54], [1.59, 0.19, 7.22], [3.48, 2.44, 1.06]], "La": [[0.18, 5.16, 7.7], [6.21, 9.2, 10.64], [5.42, 5.67, 2.59], [1.88, 5.1, 3.4]], "N": [[10.1, 3.14, 4.78], [8.27, 4.68, 5.31], [2.1, 2.69, 4.45], [8.92, 9.4, 7.34], [10.55, 8.93, 4.7], [6.63, 0.49, 3.72], [10.28, 6.06, 3.63], [4.58, 2.2, 10.29], [3.66, 1.14, 2.51], [4.15, 10.54, 8.9], [4.54, 9.5, 3.93], [1.6, 9.37, 10.26], [7.9, 9.64, 1.72], [5.79, 6.24, 5.0], [4.97, 8.3, 7.27], [10.43, 3.17, 9.95], [3.01, 10.11, 6.28], [0.29, 0.8, 0.62], [1.25, 5.48, 5.83], [9.96, 0.89, 8.84], [9.63, 7.26, 6.29], [8.59, 1.7, 2.02], [7.38, 2.32, 9.33], [8.05, 7.51, 9.19], [7.1, 6.68, 7.09], [8.71, 4.59, 2.42], [0.53, 5.37, 1.1], [6.19, 4.05, 6.96], [0.12, 0.77, 3.46], [9.14, 7.14, 1.08], [2.18, 9.56, 3.52], [0.01, 7.01, 9.24], [9.89, 9.25, 10.04], [8.93, 3.28, 7.57], [0.81, 9.25, 7.54], [2.0, 1.31, 8.76], [1.96, 2.91, 0.18]], "O": [[0.56, 1.05, 6.08], [6.74, 8.78, 5.26], [3.84, 3.57, 2.53], [6.56, 7.43, 1.56], [3.92, 8.15, 9.94], [4.17, 2.35, 7.55], [8.35, 7.66, 3.63], [6.4, 0.84, 0.89], [3.8, 9.86, 1.01], [0.07, 9.28, 1.96], [6.7, 3.43, 0.86], [4.9, 2.53, 4.95], [5.44, 6.25, 9.31], [2.85, 6.35, 7.85], [5.55, 0.0, 6.24], [0.11, 3.04, 2.03], [7.64, 4.9, 9.1], [3.49, 6.36, 2.65], [6.74, 3.18, 3.35], [7.47, 10.36, 9.32], [3.06, 7.45, 5.34], [3.77, 4.71, 6.02], [7.59, 2.04, 5.62]], "Si": [[3.71, 1.53, 8.94], [4.64, 3.44, 6.47], [9.4, 4.6, 4.03], [2.72, 6.07, 6.24], [7.31, 3.58, 8.2], [3.26, 9.57, 10.21], [0.58, 3.8, 0.6], [0.61, 8.59, 9.07], [7.99, 8.03, 2.08], [8.8, 3.11, 5.89], [0.52, 9.87, 3.44], [7.45, 0.39, 2.14], [8.44, 7.78, 7.45], [6.49, 2.02, 4.44], [4.43, 9.95, 7.21], [7.8, 3.23, 2.06], [3.48, 2.37, 3.65], [3.1, 9.06, 4.91], [10.34, 8.92, 6.43], [10.34, 1.52, 2.02], [5.9, 10.08, 4.76], [0.64, 1.91, 4.71], [3.55, 10.22, 2.66], [9.46, 7.53, 10.21], [8.99, 10.29, 8.85], [6.85, 5.34, 5.92], [9.2, 2.33, 9.05], [9.7, 7.42, 4.53], [0.88, 1.8, 9.98], [9.89, 5.82, 1.86], [5.92, 7.59, 6.03], [6.25, 2.15, 10.63], [0.27, 9.91, 0.47], [6.93, 6.3, 8.82]]}}, "density": {"method": "The volume that VASP's r²SCAN+rVV10 gave after the learned potential's quench.", "known_error": "It was 4% from the measured density (root mean square) in 45 oxide glasses and dense films.", "g_per_cm3": 3.3}, "thermal_conductivity": {"method": "Calculated by the harmonic theory of Allen and Feldman, in r²SCAN+rVV10 without spin, by our plane-wave PAW DFT code. That relaxed the cell's atoms again at its volume, to 0.003 eV/Å, and found its force constants by perturbation theory, at 500 eV and Γ. They were interpolated to 4×4×4 wavevectors, with the long-ranged forces of the Born charges. A mode's diffusivity sums its couplings to the others by the heat flux, and we gave that sum's delta function a Gaussian's standard deviation of 1.6 meV, which is four spacings of the lower half of the modes. The modes have Bose–Einstein statistics, and the structure is frozen at every temperature. Anharmonicity, the long free paths of sound waves, any electrons' heat and a film's interfaces are left out.", "known_error": "It usually reads low, and it failed its check on films. For about 55 bulk oxide glasses at room temperature, it gave a median 0.8 of the measured value, and 0.65 to 1.1 for eight in ten. About a quarter of those were measured as diffusivities, which we multiplied by our own heat capacities. For 19 oxide and nitride films the median was 0.8 too, but that range was 0.5 to 1.6, and it predicted the changes between one laboratory's films no better than assuming none. In–Zn and In–Ga–Zn oxides read 0.45 to 0.75, and no oxide of Hf or Zr could be checked. Other temperatures are nearly unchecked, and the cold values can be much lower still, as Si₃N₄'s was at 100 K.", "at_300_k_w_per_m_k": 1.0, "along_x_y_and_z_at_300_k_w_per_m_k": [0.934, 0.922, 1.16], "by_temperature_w_per_m_k": {"100 K": 0.387, "150 K": 0.609, "200 K": 0.78, "250 K": 0.907, "300 K": 1.0, "400 K": 1.14, "500 K": 1.22, "600 K": 1.27}}, "dielectric_response": {"method": "Perturbation theory in r²SCAN+rVV10 by our DFT code, on a shifted 2×2×2 mesh, with the ions' part from the harmonic modes at Γ. One soft mode can dominate that part in a cell.", "known_error": "These weren't themselves checked against measurements. In 356 oxide cells both constants were a median 2% above those of a method in VASP, whose static constant erred by about 25% against measured oxides. That one was 1.6 to 1.8 times too high for five of nine films with much La or Zr, and only 0.4 to 0.6 of the four highest measured constants, those of Nb₂O₅, SrTa₂O₆, LaLuO₃ and a bismuth borate.", "electronic_dielectric_constant": 3.55, "static_dielectric_constant": 8.34, "mean_born_charges_e": {"Al": 2.75, "La": 3.92, "N": -2.32, "O": -2.01, "Si": 3.17}}, "run_times": ["r²SCAN+rVV10 relaxation, perturbation theory with a field and Allen–Feldman sums in our DFT code (101 atoms): 473 s on 16 vCPUs (AMD EPYC)."]}